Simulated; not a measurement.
{"formula": "Mg2MnTi2S6", "space_group": "C2/m", "property": "plasma frequency and Fermi velocity", "method": {"name": "r²SCAN", "program": "The DFT code and BoltzTraP2 26.3.1", "known_error": "In our tests on 28 metals, its plasma frequencies missed the measured ones by 13% in the median and were mostly too high, most of all in the magnets Fe and FeSn, at 1.7 and 2.6 times the measured."}, "notes": ["BoltzTraP2 interpolated the bands from 424 irreducible k-points. The sums over the Fermi surface are at 300 K, without spin–orbit coupling. The plasma frequency is Drude's, unscreened. All electrons are taken to have one mean free path λ, which isn't calculated. Correlations that make electrons heavier are left out.", "These are the figures of the magnetic order that is given, and can change much with that order.", "The remaining notes are on the crystal's structure and ground state.", "Without a U, r²SCAN can turn an insulating sulfide or selenide with moments into a metal, as r²SCAN did GaV₄S₈ in our tests, though most such metals had no gap in HSE06 either.", "r²SCAN can give a metal moments that are too large, or that the real one lacks, and can choose the wrong order."], "caution": "The crystal's structure or ground state is in some doubt; see the notes after the results.", "values": {"plasma_frequency_eV": 1.38, "rms_fermi_velocity_1e5_m_per_s": 2.27, "resistivity_times_mean_free_path_1e-16_ohm_m2": 61.0, "lowest_plasma_frequency_eV": 0.21, "highest_plasma_frequency_eV": 1.75, "resistivity_times_mean_free_path_along_best_axis_1e-16_ohm_m2": 41.0, "resistivity_times_mean_free_path_along_worst_axis_1e-16_ohm_m2": null}, "structure": {"cell": {"a": 6.144, "b": 10.766, "c": 6.338, "beta": 108.13}, "sites": [["Mg", "4g", 0, 0.1684, 0], ["Mn", "2c", 0, 0, 0.5], ["Ti", "4h", 0, 0.3446, 0.5], ["S", "4i", 0.2551, 0, 0.2542], ["S", "8j", 0.2429, 0.1749, 0.7361]], "relaxed_in": "r²SCAN", "starting_structure": "a calculated one from the Alexandria database"}, "ground_state": {"method": "r²SCAN", "program": "dft", "energy_above_hull_meV_per_atom": 78, "magnetic_order": "antiferromagnetic", "kind_of_order_is_decided_in_this_method": false}, "notes_on_the_results": {"notes": ["The plasma frequency is 1.75 eV along a, 1.63 along b and 0.21 normal to the ab plane, with a root mean square of 1.38. On their own k-mesh, these sums have 0.26 states per eV and atom at the Fermi level.", "The resistivity times λ is 41.0 × 10⁻¹⁶ Ω m² along b, 41.1 along a and 2300 normal to the ab plane, with a harmonic mean of 61.0. A product of over 999 isn't given as a value, since it is only rough, and the k-mesh's noise can make it far too low.", "The remaining notes are on the crystal's structure and ground state.", "The magnetic order is undecided, since the lowest states are too close to rank with confidence."]}, "run_times": {"this_property": ["r²SCAN single point with band energies, 5 runs (22 atoms, 256 k-points, spin-polarised): from 42 s (bands at 72 k-points) to 85 s (bands at 320 k-points) on 16 vCPUs (AMD EPYC), summing to 5.9 min.", "BoltzTraP2, band interpolation and Boltzmann transport, 3 runs (22 atoms, 10 bands): from 3 s (72 irreducible k-points) to 4 s (424 irreducible k-points) on 4 vCPUs (AMD EPYC), summing to 11 s.", "Together these used 96 vCPU-minutes."]}}